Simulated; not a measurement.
{"step": "cyclo[C(CH3)CH2CHCHCHCH]* → PhMe* + H*", "abbreviations": {"PhMe": "toluene, C7H8"}, "face": "Mo(110)", "about": "Part of a network of reactions for the thermal atomic layer deposition of Mo on itself. The slab was cut from the crystal at rev-vdW-DF2's lattice (a = 3.149 Å), and is 6.7 Å thick, with its lowest 50% of atoms held. In rev-vdW-DF2's tests of this slab with Cl, CO and an adatom, a finer k-mesh than the energies' moved an energy of adsorption by up to 0.03 eV (1.5%), a wider cell (where the site was the same) by 0.02 eV (0.8%), and more held layers by 0.02 eV (0.9%), where the percentages are of those energies' mean size. ", "method": "Plane-wave PAW DFT in our DFT code. rev-vdW-DF2 made the structures and vibrations, from starts that learned potentials proposed, and r²SCAN+rVV10, optB88-vdW and RPBE are single points on those structures. optB88-vdW is close kin to rev-vdW-DF2, so their agreement shows little, and RPBE has no dispersion, so it binds large fragments too weakly. A star marks what is adsorbed. Each fragment is alone in its cell on a clean face, where a film that grows is crowded and rough. Energies are electronic, with no zero-point energy unless they say so. The slab is Mo64, with its lowest 32 atoms held, in a cell of 1.12 nm² by 25 Å, with a dipole correction. Its k-mesh is 2×2 shifted for structures and 3×3 for energies, which are extrapolated from a Gaussian smearing of 0.2 eV. Each energy had a search for lower electronic states. rev-vdW-DF2's also tested for a magnet, and the other methods have spin only where it found one. Wavenumbers are with the slab held still, so by the reduced mass the stretch of a bond to one of its atoms is too low, by up to about half where that atom is much the lighter. Reactants and products are each at their lowest found, and apart, from runs that aren't among those timed here. Atoms count as bonded within 1.22 times the sum of their covalent radii plus 0.1 Å, and hollows of different stacking aren't told apart.", "search": "The learned potential PET-MAD began 18 scans and 40 guesses with the bonds half made, and refined the lowest, which it also tried at 24 other places. Another learned potential climbed from 32 copies of the lowest tops. DFT tried 4 of the lowest paths, and a lower one may exist. Moves between sites and conformers are taken to be faster than the step. One calculator jumped between all these structures, which is the likely cause of any warning on its trajectory's energy.", "known_errors": ["Against 15 barriers of small molecules on Ru, Rh, Ir and NiAl, derived from measurements (three are those of functionals that match molecular beams, one of them RPBE), the mean absolute error was 0.41 eV (46% of the mean size) in rev-vdW-DF2, 0.50 (55%) in r²SCAN+rVV10, 0.35 (39%) in optB88-vdW and 0.16 (18%) in RPBE. On average rev-vdW-DF2 put the 7 from the gas 0.56 eV (77%) too low, the 5 splittings on the surface 0.29 eV (31%) too low and the 3 recombinations 0.28 eV (22%) too high. In rev-vdW-DF2, 29 differences between them of over 0.2 eV (0.87 on average) were 58% off, and 86% had the right sign. So rev-vdW-DF2 missed our pass mark (0.2 eV and 25%, with differences under 50% off and 85% right in sign). RPBE met it. Trends between faces are barely tested. No measured case had a halogen, a precursor or a large ligand, or was on Mo or a silicide.", "A random 162 steps were searched again on PET-MAD alone, about three times as hard and from another seed. In rev-vdW-DF2 its top was over 0.1 eV lower (about 14% of a typical barrier) in 24, and that much higher in 11. Only 10 of the lower ones were converged saddles that lead to the products, and those were at most 0.5 eV lower.", "As a test of the program alone, VASP made r²SCAN+rVV10 single points on the same structures for 1099 steps of smaller fragments without spin. Its barriers differed from our DFT code's by a mean 0.004 eV (0.6% of their mean size), and by at most 0.03."], "outcome": "The top is a saddle that was converged on DFT's forces, with a negative curvature along its mode. DFT relaxations from its two sides gave the structures before and after it. Those could stop at 0.05 eV/Å, so either may be a shelf and no true minimum.", "top_above_the_reactants_eV": {"rev-vdW-DF2": 0.08, "r²SCAN+rVV10": 0.08, "optB88-vdW": 0.11, "RPBE": 0.09, "range": "0.03 eV, of values near zero (0.03 eV without RPBE)"}, "reaction_energy_eV": {"rev-vdW-DF2": -0.92, "r²SCAN+rVV10": -0.97, "optB88-vdW": -0.95, "RPBE": -0.98, "range": "0.06 eV, 6% of their mean size (0.05 eV without RPBE)", "signs": "agree"}, "rates": {"about": "By transition-state theory, at kT/h over the highest in free energy of the top and the two sides, with no tunnelling, diffusion or count of equivalent paths. Where two fragments meet, a constant is per site, and is to be multiplied by both coverages. The adsorbate's atoms vibrate harmonically on a rigid slab, with imaginary modes and those under 50 cm⁻¹ raised to that, which understates the entropy of what is loosely bound.", "°C": [200, 300, 400], "forward": {"rev-vdW-DF2_zero_point_change_to_the_top_eV": -0.11, "rev-vdW-DF2_prefactor_over_the_top_at_300_°C_per_s": "8.0e+12", "log10_rate_constant_per_s": {"rev-vdW-DF2": [13.0, 13.1, 13.1], "r²SCAN+rVV10": [13.0, 13.1, 13.1], "optB88-vdW": [12.8, 12.8, 12.9], "RPBE": [13.0, 13.0, 13.1], "range": [0.2, 0.3, 0.2], "range_without_RPBE": [0.2, 0.3, 0.2]}}, "backward": {"rev-vdW-DF2_zero_point_change_to_the_top_eV": -0.03, "rev-vdW-DF2_prefactor_over_the_top_at_300_°C_per_s": "8.0e+12", "log10_rate_constant_per_s": {"rev-vdW-DF2": [2.4, 4.3, 5.6], "r²SCAN+rVV10": [1.9, 3.9, 5.3], "optB88-vdW": [1.8, 3.8, 5.2], "RPBE": [1.7, 3.7, 5.1], "range": [0.7, 0.6, 0.5], "range_without_RPBE": [0.6, 0.5, 0.4]}}}, "in_rev-vdW-DF2": {"apart": {"cyclo[C(CH3)CH2CHCHCHCH]*": "C to 1 Mo (×5); C to 2 Mo; H to 1 Mo", "PhMe*": "C to 1 Mo (×3); C to 2 Mo (×2); C to 3 Mo", "H*": "H to 3 Mo"}, "along_the_path": {"before": {"eV_against_the_top_on_the_structures_mesh": -0.08, "parting_C14–H15_Å": 1.19, "bonded": "C to 1 Mo (×5); C to 2 Mo; H to 1 Mo"}, "top": {"eV_against_the_top_on_the_structures_mesh": 0.0, "parting_C14–H15_Å": 1.43, "bonded": "C to 1 Mo (×4); C to 3 Mo; C to 2 Mo; H to 1 Mo"}, "after": {"eV_against_the_top_on_the_structures_mesh": -0.82, "parting_C14–H15_Å": 2.51, "bonded": "C to 1 Mo (×4); C to 3 Mo; C to 2 Mo; H to 3 Mo"}}, "at_the_top": {"bonds_to_the_slab_Å": {"C5–Mo(s)": [2.51], "C6–Mo(s)": [2.23], "C8–Mo(s)": [2.48, 2.65, 2.66], "C10–Mo(s)": [2.19], "C12–Mo(s)": [2.45, 2.53], "C14–Mo(s)": [2.27], "H15–Mo(s)": [1.82]}, "own_bonds_Å": {"C1–C5": 1.51, "C5–C6": 1.44, "C6–C8": 1.45, "C8–C10": 1.45, "C10–C12": 1.45, "C5–C14": 1.49, "C12–C14": 1.49}, "bader_charge_e": -1.06, "bader_charges_e": {"C1": -0.02, "C5": -0.15, "C6": -0.17, "C8": -0.24, "C10": -0.18, "C12": -0.23, "C14": -0.12}, "work_function_eV": {"clean": 4.84, "with_it": 3.86}, "d_band_centre_of_the_bonded_atoms_when_clean_eV": -0.21, "largest_move_of_a_slab_atom_Å": 0.12, "wavenumbers_cm-1": "862i 76 96 147 172 221 255 274 299 341 466 487 536 544 611 620 654 691 736 817 868 893 908 955 984 996 1057 1087 1093 1126 1218 1250 1287 1325 1337 1340 1377 1388 1469 1741 2581 2814 2911 2917 2975 3020 3060 3063", "structure_Å": "C1 0.00 0.00 2.80; H2 -0.10 1.09 2.92; H3 0.92 -0.21 2.18; H4 0.28 -0.44 3.78; C5 -1.26 -0.64 2.27; C6 -2.47 0.13 2.29; H7 -2.46 1.13 2.74; C8 -3.74 -0.53 2.04; H9 -4.64 0.07 2.29; C10 -3.86 -1.96 2.25; H11 -4.73 -2.37 2.77; C12 -2.66 -2.75 2.13; H13 -2.72 -3.79 2.50; C14 -1.33 -2.12 2.38; H15 -0.26 -2.71 1.63; H16 -0.80 -2.53 3.26; Mo(s) -2.11 0.26 0.09; Mo(s) -3.92 -2.31 0.08; Mo(s) -4.90 0.31 0.02; Mo(s) -1.19 -2.32 0.12"}}, "run_times": ["a search for a fragment's poses with the learned potential PET-MAD (80 atoms): 511 s on 16 vCPUs (AMD EPYC).", "a search for a step's saddles with the learned potential PET-MAD (80 atoms): 486 s on 16 vCPUs (AMD EPYC).", "rev-vdW-DF2 search for a saddle and its ends in our DFT code, with the learned potential PET-MAD choosing the steps, 2 runs (80 atoms): 433 to 1,088 s each on 16 vCPUs (AMD EPYC).", "rev-vdW-DF2 relaxation of a slab in our DFT code (64 atoms): 29 s on 16 vCPUs (AMD EPYC).", "rev-vdW-DF2 single point on a slab in our DFT code, with a search for lower electronic states, 3 runs (64 to 80 atoms): 20 to 400 s each on 16 vCPUs (AMD EPYC).", "r²SCAN+rVV10 single point on a slab in our DFT code, with a search for lower electronic states, 2 runs (64 to 80 atoms): 166 s each on 16 vCPUs (AMD EPYC).", "optB88-vdW single point on a slab in our DFT code, with a search for lower electronic states, 2 runs (64 to 80 atoms): 41 to 118 s each on 16 vCPUs (AMD EPYC).", "RPBE single point on a slab in our DFT code, with a search for lower electronic states, 2 runs (64 to 80 atoms): 45 to 70 s each on 16 vCPUs (AMD EPYC).", "searches for saddles and their ends with a learned potential, and not DFT (80 atoms): 11 s on one shared H100.", "rev-vdW-DF2 force constants of an adsorbate by finite differences in our DFT code, 3 runs (80 atoms): 671 to 873 s each on 16 vCPUs (AMD EPYC)."]}